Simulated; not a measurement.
{"formula": "Ta4WCr", "space_group": "P4/mmm", "property": "relaxed structure and formation energy", "method": {"name": "r²SCAN", "program": "dft", "known_error": "On magnetic metals in our tests, it missed measured formation enthalpies by 0.08 eV per atom and volumes by 2% on average. Its competing phases and elements may have used any of our builds. Put on one zero, their energies agreed within 0.13 meV per atom in nine of ten, but about one magnetic run in fifty ended in another state."}, "notes": ["A learned potential took the relaxation's first steps, and DFT finished it. No distortion of lower symmetry was looked for, except any that an order of spins or orbitals brings, so the crystal may be unstable against one.", "The values with spin–orbit coupling rest on a further run, with no atom moved and the spins started along c. All the others leave it out.", "The hull is built from a list of measured and predicted phases of these elements, in the same method. Most of those were relaxed by a learned potential and then loosely by DFT, which in a few left the potential's cell as it was.", "In our tests the cohesive energies of 22 transition metals missed by 0.4 eV per atom on average, and a compound carries its elements' errors in proportion.", "The states at the Fermi level are averaged over about 0.1 eV.", "A label such as Ta1 counts that element's sites, in the structure's order.", "The formation energy is relative to bcc Ta, bcc W and antiferromagnetic bcc Cr.", "Our list of phases has no other structure of this formula, so none was compared.", "r²SCAN puts the magnetic metals Cr, Fe and Co too low in energy beside many of their compounds, so one that has been made can seem unstable, most of all where that element is among its competing phases. In our tests, the formation energies of CoSb, Co₂P, Zr₂Co, HfCo₂, FeGe, FeSi and Cr₃Si lay about 0.1 to 0.2 eV per atom above measured ones, but those of Pt's alloys with Cr or Fe (CrPt₃, FePt, FePt₃ and Fe₃Pt) lay about as far below.", "r²SCAN can give a metal moments that are too large, or that the real one lacks, and can choose the wrong order."], "caution": "Some of these results are doubtful; see the notes after them.", "structure": {"cell": {"a": 3.193, "c": 9.769}, "sites": [["Ta", "2g", 0, 0, 0.3472], ["Ta", "2h", 0.5, 0.5, 0.1639], ["W", "1a", 0, 0, 0], ["Cr", "1d", 0.5, 0.5, 0.5]], "relaxed_in": "r²SCAN", "before_relaxation": {"source": "a calculated one from the Alexandria database", "space_group": "P4/mmm", "cell": {"a": 3.207, "c": 9.802}, "sites": [["Ta", "2g", 0, 0, 0.3471], ["Ta", "2h", 0.5, 0.5, 0.1645], ["W", "1a", 0, 0, 0], ["Cr", "1d", 0.5, 0.5, 0.5]]}}, "values": {"formation_energy_eV_per_atom": 0.003, "energy_above_hull_meV_per_atom": 47, "cohesive_energy_eV_per_atom": 7.21, "band_gap_eV": 0.0, "states_at_fermi_level_per_eV_per_atom": 0.87, "unenhanced_sommerfeld_coefficient_mJ_per_K2_per_mol_of_atoms": 2.06, "density_g_per_cm3": 16.0, "volume_Å3_per_atom": 16.6, "magnetic_order": "antiferromagnetic", "kind_of_order_is_decided_in_this_method": false, "net_moment_μB_per_formula_unit": 0.0, "formation_energy_with_spin_orbit_eV_per_atom": -0.002, "band_gap_with_spin_orbit_eV": 0.0, "states_at_fermi_level_with_spin_orbit_per_eV_per_atom": 0.87, "dimensions_of_bonding": 3, "is_polar": false, "nearest_neighbours_Å": {"Ta–Cr": 2.71, "Ta–W": 2.77}, "neighbours": {"Ta1": "4 Cr at 2.71 Å, 9 Ta (4 at 2.88, 1 at 2.99 and 4 at 3.19 Å) and 1 W at 3.39 Å", "Ta2": "4 W at 2.77 Å, 9 Ta (4 at 2.88, 4 at 3.19 and 1 at 3.20 Å) and 1 Cr at 3.28 Å", "W": "10 Ta (8 at 2.77 and 2 at 3.39 Å) and 4 W at 3.19 Å", "Cr": "10 Ta (8 at 2.71 and 2 at 3.28 Å) and 4 Cr at 3.19 Å"}, "lowest_mixture_of_other_formulas": [{"formula": "Ta3W", "space_group": "Immm", "share_of_atoms": 0.667, "formation_energy_eV_per_atom": -0.064, "structure_is_from": "Alexandria"}, {"formula": "Ta", "space_group": "P-42_1m", "share_of_atoms": 0.167, "formation_energy_eV_per_atom": -0.01, "lies_below_the_elements_reference": true, "structure_is_from": "the Materials Project"}, {"formula": "Cr", "share_of_atoms": 0.167}], "energy_above_that_mixture_meV_per_atom": 47}, "notes_on_the_results": {"notes": ["The magnetic order is undecided, since the lowest states are too close to rank with confidence."]}, "run_times": {"relaxation_and_ground_state": ["The learned potential PET-OMat, first guess at the structure, which DFT may not use (6 atoms): 10 s on 4 vCPUs (AMD EPYC).", "r²SCAN single point, 17 runs: from 7 s (6 atoms, 324 k-points, light settings) to 64 s (12 atoms, 192 k-points, spin-polarised, light settings) on 4 vCPUs, summing to 7.3 min.", "r²SCAN single point, 5 runs (spin-polarised): from 13 s (24 atoms, 121 k-points, light settings) to 36 s (24 atoms, 242 k-points) on 16 vCPUs (AMD EPYC), summing to 97 s.", "r²SCAN relaxation, 4 runs (spin-polarised): from 8 s (6 atoms, 384 k-points, 5 steps) to 24 s (12 atoms, 162 k-points, 7 steps) on 16 vCPUs, summing to 61 s.", "r²SCAN single point, 2 runs (12 atoms, spin-polarised, light settings): 39 s (192 k-points) and 41 s (200 k-points) on 4 vCPUs (AMD EPYC).", "r²SCAN single point (24 atoms, 96 k-points, spin-polarised, light settings): 28 s on 16 vCPUs (AMD EPYC).", "r²SCAN single point with band energies (12 atoms, 484 k-points, bands at 126 k-points, spin-polarised): 24 s on 16 vCPUs (AMD EPYC).", "r²SCAN single point with density of states (12 atoms, 98 k-points, 784-point k-mesh for the density of states, spin-polarised): 14 s on 16 vCPUs (AMD EPYC).", "r²SCAN+SOC single point with density of states (12 atoms, 98 k-points, 784-point k-mesh for the density of states): 42 s on 16 vCPUs (Intel Xeon).", "Together these used 1.8 vCPU-hours."]}}